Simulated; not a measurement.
{"formula": "Ni3Al", "space_group": "Pm-3m", "property": "relaxed structure and ground state", "method": {"name": "OFR2", "program": "VASP 6.6.1", "in_general": "The crystal is relaxed with density functional theory in VASP, a plane-wave PAW code, using OFR2, a meta-GGA functional that takes the density's Laplacian in place of the orbitals' kinetic energy, with spin. DFT starts from a learned potential's guess (PET-MAD or PET-OMat) where that lies near the starting structure, and from the starting structure too where the guess goes far. A few collinear magnetic orders are tried wherever a moment survives, and the relaxation keeps the starting symmetry unless such an order lowers it. All this is at 0 K, for perfectly ordered crystals, without zero-point energy, spin–orbit coupling, a Hubbard U or long-range dispersion forces. VASP gives the energies, forces and stresses, and our own optimiser moves the atoms and the cell, with the stress corrected for the finite cutoff. In our tests 14 of 17 magnets with up to four atoms gave a result, for 4 to 38 core-hours each, and most larger ones hadn't after three hours on 16 CPUs. Its stress missed its energy's slope by enough to move the volumes of elemental H, Mn and Fe by 4 to 5%, and its forces on Zr were noisy by up to 0.08 eV/Å. Two elements that it doesn't take here converged in it to energies that seem too low by over 0.1 eV per atom, and a compound could do the same.", "caveats": ["In our tests this functional took one or more elements, which it isn't run on, to energies that seem too low by over 0.1 eV per atom. A compound could do the same."]}, "caution": "Some of these results are doubtful; see the notes after them.", "values": {"volume_Å3_per_atom": 10.9, "density_g_per_cm3": 7.73, "formation_energy_eV_per_atom": -0.428, "band_gap_eV": 0.0, "magnetic_order": "ferromagnetic", "net_spin_moment_μB_per_formula_unit": 0.81, "largest_atomic_spin_moment_μB": 0.31}, "structure": {"cell": {"a": 3.52}, "sites": [["Ni", "3c", 0, 0.5, 0.5], ["Al", "1a", 0, 0, 0]], "relaxed_in": "OFR2", "starting_structure": "a calculated one from the Materials Project", "before_relaxation": {"space_group": "Pm-3m", "cell": {"a": 3.523}, "sites": [["Ni", "3c", 0, 0.5, 0.5], ["Al", "1a", 0, 0, 0]]}}, "notes_on_the_results": {"notes": ["Relaxed Ni₃Al: space group Pm-3m, 4 atoms in the primitive cell, 10.90 Å³ per atom, 7.73 g/cm³", "Neighbours: Ni has 8 Ni at 2.49 Å and 4 Al at 2.49 Å [cuboctahedron]. Al has 12 Ni at 2.49 Å [cuboctahedron]. The shortest Al–Al distance is 3.52 Å.", "Formation energy: −0.428 eV per atom, from ferromagnetic fcc Ni (space group Fm-3m) and fcc Al (space group Fm-3m).", "Magnetism: ferromagnetic, with a net moment of 0.81 μB per formula unit (μ₀M = 0.215 T). The moments within atomic spheres, whose radii are about 0.4 of each atom's shortest bond and so grow with it, are Ni 0.31 μB. DFT often gives a metal weak moments that the real one lacks, so these may not be real.", "This is the lowest state found from eight collinear starts. On the structure relaxed from parallel spins, rougher runs with fewer k-points give the states these energies in meV per Ni: parallel, 0; no moments, +12.2. With each relaxed and with the full k-points, the best other state lies 13.3 meV per Ni higher.", "Band gap (OFR2): none, so it is a metal. The density of states at the Fermi level, averaged over about 0.1 eV, is 0.64 per eV per atom. Its spin polarisation is 63%, in favour of the minority spin."]}, "run_times": {"this_calculation": ["VASP, OFR2 single point, 10 runs (light settings): from 55 s (4 atoms, 5×5×5 k-mesh, spin-polarised) to 6.8 min (8 atoms, 432 k-points, spin-polarised) on 4 vCPUs (AMD EPYC), summing to 30 min.", "VASP, OFR2 single point, 2 runs (spin-polarised, light settings): 3.2 min (8 atoms, 432 k-points) and 5.7 min (16 atoms, 256 k-points) on 16 vCPUs (AMD EPYC).", "The learned potential PET-OMat, finite-difference Hessian to precondition DFT's relaxation, 3 runs (4 atoms): 12 to 13 s each on 4 vCPUs (AMD EPYC), summing to 38 s.", "VASP, OFR2 relaxation (4 atoms, 500 k-points, spin-polarised, 3 steps): 6.2 min on 4 vCPUs (AMD EPYC).", "VASP, OFR2 relaxation, 2 runs (4 atoms, 2,916 k-points, 3 steps): 2.3 min and 6.6 min (spin-polarised) on 16 vCPUs (AMD EPYC).", "VASP, OFR2 single point with band energies (4 atoms, 2,916 k-points, bands at 118 k-points, spin-polarised): 3.1 min on 16 vCPUs (AMD EPYC).", "Together these used 8.1 vCPU-hours."]}}